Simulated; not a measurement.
{"material": "amorphous Al₂Hf₂O₇ on GaSb", "family": "amorphous insulators on silicon, germanium and other cubic channels", "design": {"channel": "GaSb", "host": "Hf", "guest": "Al", "share": 0.5, "nitrogen": 0}, "what": "one cell of amorphous Al₂Hf₂O₇", "formula": "Al20Hf20O70", "method": "Quenched from the melt with the learned potential PET-MAD, which also gave the vibrations, and relaxed with its cell in r²SCAN (our DFT code). The gap with vibrations is from one snapshot, so its difference from the gap at rest is noisy. A gap is at Γ. It passes over one filled level for every 20 anions, and up to as many empty ones that are spread over fewer than ten atoms. The optical permittivity is from r²SCAN in VASP.", "check_against_measurements": {"summary": "This method failed its check, against internal photoemission from one group on 12 channels and photoemission from seven groups on silicon. Between channels, a change in the insulator's conduction edge over the channel's valence edge was 0.68 eV off (root mean square), where 0.5 was allowed and predicting no change gives 0.70. A change of insulator was 0.69 eV off for electrons, against 0.64, and 0.87 for holes, against 0.92. Without silica, both were about twice as far off as predicting no change. Against internal photoemission, the conduction edges of insulators other than silica lay 0.5 eV too low on silicon, on average, and 0.5 eV too high on germanium. Barriers for holes were 0.7 eV too high on average, and Al₂O₃'s and HfO₂'s on silicon 0.9 to 2.3 eV too high. Nine of the alloy channels weren't compared, SiGe among them. The channel's gap, which the barrier for electrons subtracts, is unchecked, as are the density, the permittivity and the bonds.", "properties": {}}, "caveats": ["By our own rule, a cell is partly crystallised if its cations' strongest Bragg peak is over half a perfect crystal's. Glassy ones have 0.15 to 0.4 of it, and some lie between.", "The hybrid's gaps of these glasses can miss those of real films by about 2 eV either way. Silica's is 9.9 eV against a measured 8.9 (Afanas'ev and Stesmans, 2000)."], "quench_ps": 14.1, "partly_crystallised": false, "density_g_cm3": 6.654, "optical_permittivity_zz": 3.589, "gap_ev": {"r2scan": 4.716, "hse06": 5.81, "dielectric_dependent_pbe0": 6.842, "dielectric_dependent_pbe0_with_vibrations": 6.461}, "cations": {"Al": {"anions_around": 4.6, "median_bond_angstrom": 1.819}, "Hf": {"anions_around": 6.3, "median_bond_angstrom": 2.101}}, "largest_force_left_ev_angstrom": 0.022, "structure_from_learned_potential": {"lattice_angstrom": [[11.009, 0.0, 0.0], [0.0, 11.009, 0.0], [0.0, 0.0, 11.009]], "sites_fractional": [["Hf", 0.6261, 0.7214, 0.8617], ["O", 0.4359, 0.7488, 0.5163], ["O", 0.5634, 0.614, 0.722], ["Hf", 0.0367, 0.3309, 0.1599], ["Al", 0.4971, 0.4981, 0.6372], ["Hf", 0.9036, 0.743, 0.6022], ["O", 0.0018, 0.2458, 0.309], ["Al", 0.3671, 0.474, 0.8909], ["Al", 0.324, 0.3226, 0.0655], ["O", 0.5106, 0.3482, 0.5668], ["Al", 0.9129, 0.77, 0.9393], ["O", 0.3918, 0.6267, 0.9227], ["O", 0.9814, 0.8026, 0.4378], ["Al", 0.5022, 0.1413, 0.1474], ["Al", 0.3965, 0.2806, 0.6633], ["Al", 0.4752, 0.314, 0.3992], ["O", 0.8811, 0.2659, 0.5972], ["O", 0.7261, 0.8748, 0.2821], ["Al", 0.093, 0.8413, 0.7802], ["O", 0.0664, 0.507, 0.1743], ["O", 0.1843, 0.7573, 0.6018], ["O", 0.8484, 0.3463, 0.1333], ["O", 0.5321, 0.7597, 0.0359], ["Hf", 0.8742, 0.2917, 0.7985], ["O", 0.24, 0.0603, 0.2755], ["O", 0.9019, 0.6073, 0.9609], ["Al", 0.136, 0.7646, 0.4211], ["O", 0.0422, 0.2113, 0.7562], ["O", 0.7561, 0.7299, 0.7087], ["O", 0.5977, 0.2342, 0.0631], ["O", 0.5367, 0.8468, 0.7538], ["O", 0.6586, 0.5733, 0.9743], ["O", 0.2514, 0.884, 0.413], ["O", 0.4504, 0.4029, 0.775], ["Hf", 0.7995, 0.517, 0.0882], ["Hf", 0.3653, 0.0591, 0.4077], ["O", 0.7649, 0.8438, 0.9104], ["O", 0.8705, 0.0552, 0.4675], ["O", 0.3844, 0.9863, 0.5871], ["O", 0.9875, 0.9817, 0.2593], ["Al", 0.9946, 0.1021, 0.3689], ["O", 0.1425, 0.504, 0.7689], ["O", 0.8993, 0.4623, 0.7257], ["O", 0.0976, 0.1249, 0.5038], ["Hf", 0.6148, 0.7361, 0.5805], ["Hf", 0.7021, 0.3005, 0.5437], ["O", 0.9961, 0.7071, 0.7865], ["O", 0.3357, 0.2263, 0.4939], ["Hf", 0.5407, 0.8565, 0.2021], ["O", 0.5417, 0.671, 0.2778], ["Al", 0.9399, 0.4336, 0.5672], ["O", 0.2412, 0.2894, 0.6908], ["O", 0.5676, 0.5658, 0.4947], ["Al", 0.1794, 0.2582, 0.5437], ["O", 0.1691, 0.695, 0.0239], ["O", 0.6569, 0.9159, 0.5556], ["Hf", 0.1764, 0.5595, 0.5947], ["O", 0.6873, 0.3139, 0.7288], ["O", 0.1824, 0.962, 0.083], ["O", 0.7646, 0.6998, 0.4704], ["O", 0.5114, 0.9631, 0.3563], ["O", 0.3497, 0.5251, 0.5804], ["O", 0.3312, 0.6028, 0.1891], ["Al", 0.9927, 0.5409, 0.8379], ["O", 0.8283, 0.0705, 0.0327], ["O", 0.9924, 0.5935, 0.5611], ["O", 0.4432, 0.4205, 0.0291], ["O", 0.2097, 0.6214, 0.4137], ["O", 0.2193, 0.2935, 0.1765], ["Al", 0.7704, 0.0073, 0.895], ["Hf", 0.697, 0.0289, 0.3898], ["Hf", 0.9594, 0.0853, 0.6346], ["Hf", 0.3931, 0.6029, 0.3847], ["O", 0.0047, 0.9051, 0.9053], ["O", 0.0048, 0.3836, 0.9114], ["Al", 0.2182, 0.1255, 0.1276], ["Hf", 0.9947, 0.9916, 0.07], ["O", 0.8423, 0.0872, 0.7723], ["Al", 0.7558, 0.2075, 0.1049], ["O", 0.8284, 0.621, 0.2392], ["Al", 0.219, 0.8995, 0.233], ["O", 0.9199, 0.8158, 0.099], ["O", 0.5558, 0.0007, 0.1088], ["O", 0.8105, 0.4479, 0.4757], ["Al", 0.3184, 0.8413, 0.5624], ["Hf", 0.3097, 0.785, 0.9819], ["O", 0.1221, 0.7658, 0.2538], ["Al", 0.139, 0.337, 0.8145], ["O", 0.2439, 0.8497, 0.829], ["O", 0.7285, 0.1399, 0.2552], ["O", 0.3573, 0.8454, 0.1724], ["O", 0.6222, 0.1367, 0.5277], ["O", 0.0967, 0.3948, 0.5311], ["O", 0.2521, 0.3646, 0.9277], ["O", 0.4671, 0.167, 0.7442], ["Hf", 0.551, 0.0111, 0.6779], ["O", 0.3642, 0.1654, 0.0608], ["O", 0.7629, 0.2756, 0.9373], ["O", 0.6277, 0.0662, 0.8493], ["Hf", 0.5893, 0.2469, 0.8722], ["Hf", 0.8882, 0.7959, 0.2762], ["Al", 0.1694, 0.6272, 0.1699], ["O", 0.6447, 0.4887, 0.1865], ["O", 0.4603, 0.1848, 0.2992], ["O", 0.6326, 0.3556, 0.3811], ["Hf", 0.6954, 0.538, 0.3629], ["O", 0.9992, 0.9076, 0.6607], ["O", 0.0685, 0.1627, 0.0674], ["O", 0.4015, 0.4362, 0.341], ["Hf", 0.5051, 0.5809, 0.1055]]}, "structure_after_r2scan": {"lattice_angstrom": [[11.229, -0.155, 0.367], [-0.155, 10.964, -0.33], [0.367, -0.33, 10.623]], "sites_fractional": [["Hf", 0.6299, 0.7179, 0.8519], ["O", 0.4237, 0.7369, 0.5284], ["O", 0.5509, 0.6187, 0.6991], ["Hf", 0.0372, 0.3412, 0.1832], ["Al", 0.4773, 0.4972, 0.6184], ["Hf", 0.9048, 0.7203, 0.5828], ["O", 0.9819, 0.2579, 0.3349], ["Al", 0.3789, 0.4855, 0.904], ["Al", 0.338, 0.3804, 0.1347], ["O", 0.4986, 0.3388, 0.555], ["Al", 0.9074, 0.7786, 0.9283], ["O", 0.4321, 0.6391, 0.9237], ["O", 0.9882, 0.7799, 0.4139], ["Al", 0.4982, 0.1513, 0.1577], ["Al", 0.3792, 0.275, 0.6781], ["Al", 0.4933, 0.3217, 0.3834], ["O", 0.8656, 0.2512, 0.5892], ["O", 0.7167, 0.8649, 0.2808], ["Al", 0.0921, 0.8236, 0.7499], ["O", 0.0775, 0.5168, 0.1721], ["O", 0.1603, 0.7392, 0.5984], ["O", 0.849, 0.3511, 0.1619], ["O", 0.5956, 0.7551, 0.0469], ["Hf", 0.8725, 0.287, 0.7931], ["O", 0.2602, 0.0494, 0.2678], ["O", 0.9013, 0.6151, 0.9587], ["Al", 0.1472, 0.7675, 0.4093], ["O", 0.0294, 0.1916, 0.7281], ["O", 0.7466, 0.7232, 0.689], ["O", 0.6169, 0.2421, 0.0967], ["O", 0.5063, 0.8553, 0.8156], ["O", 0.6648, 0.5619, 0.9425], ["O", 0.2512, 0.8885, 0.4506], ["O", 0.4202, 0.4245, 0.757], ["Hf", 0.7958, 0.4925, 0.0512], ["Hf", 0.354, 0.0482, 0.4302], ["O", 0.7687, 0.8549, 0.8996], ["O", 0.8596, 0.0232, 0.4639], ["O", 0.3915, 0.981, 0.6133], ["O", 0.9956, 0.9919, 0.2485], ["Al", 0.9807, 0.1054, 0.3723], ["O", 0.1416, 0.5238, 0.7714], ["O", 0.9024, 0.4525, 0.7188], ["O", 0.0769, 0.1093, 0.5021], ["Hf", 0.6083, 0.727, 0.5585], ["Hf", 0.6944, 0.2946, 0.5499], ["O", 0.9788, 0.7003, 0.7689], ["O", 0.3041, 0.1963, 0.5432], ["Hf", 0.547, 0.8652, 0.1968], ["O", 0.5037, 0.6908, 0.266], ["Al", 0.9408, 0.4071, 0.5523], ["O", 0.228, 0.2892, 0.7415], ["O", 0.5631, 0.5563, 0.4603], ["Al", 0.1476, 0.2287, 0.6043], ["O", 0.2043, 0.6986, 0.9933], ["O", 0.6399, 0.9072, 0.5802], ["Hf", 0.1676, 0.5439, 0.578], ["O", 0.677, 0.3184, 0.7384], ["O", 0.1921, 0.9855, 0.0548], ["O", 0.7665, 0.6926, 0.4473], ["O", 0.5063, 0.9559, 0.37], ["O", 0.3404, 0.5066, 0.5462], ["O", 0.3323, 0.5602, 0.162], ["Al", 0.9861, 0.5451, 0.8265], ["O", 0.8338, 0.0894, 0.0426], ["O", 0.9935, 0.5678, 0.5333], ["O", 0.4711, 0.4141, 0.0093], ["O", 0.2137, 0.6186, 0.3984], ["O", 0.2125, 0.3056, 0.2106], ["Al", 0.7545, 0.0185, 0.9147], ["Hf", 0.6846, 0.0133, 0.411], ["Hf", 0.9381, 0.0568, 0.6302], ["Hf", 0.3889, 0.591, 0.3727], ["O", 0.0202, 0.8993, 0.8918], ["O", 0.9994, 0.3899, 0.9109], ["Al", 0.2281, 0.1489, 0.1358], ["Hf", 0.0046, 0.0051, 0.0601], ["O", 0.8282, 0.091, 0.7837], ["Al", 0.7599, 0.2093, 0.1515], ["O", 0.8389, 0.6116, 0.2196], ["Al", 0.2373, 0.9065, 0.1829], ["O", 0.9202, 0.8279, 0.0917], ["O", 0.5613, 0.0139, 0.1133], ["O", 0.807, 0.441, 0.4849], ["Al", 0.3101, 0.8356, 0.5983], ["Hf", 0.3369, 0.7989, 0.93], ["O", 0.1658, 0.7728, 0.2368], ["Al", 0.1527, 0.383, 0.856], ["O", 0.2518, 0.8454, 0.7728], ["O", 0.738, 0.1344, 0.2933], ["O", 0.3746, 0.8513, 0.1128], ["O", 0.6193, 0.1277, 0.5577], ["O", 0.0973, 0.3698, 0.5489], ["O", 0.2509, 0.4163, 0.9749], ["O", 0.4625, 0.1856, 0.7717], ["Hf", 0.5367, 0.0167, 0.7103], ["O", 0.3757, 0.2043, 0.0814], ["O", 0.7607, 0.3319, 0.9438], ["O", 0.6199, 0.086, 0.8768], ["Hf", 0.5843, 0.2697, 0.903], ["Hf", 0.8772, 0.7864, 0.268], ["Al", 0.1874, 0.6278, 0.14], ["O", 0.6491, 0.5006, 0.1761], ["O", 0.4595, 0.1758, 0.3229], ["O", 0.6468, 0.3455, 0.3688], ["Hf", 0.7234, 0.518, 0.351], ["O", 0.9861, 0.8875, 0.6477], ["O", 0.0782, 0.1803, 0.0746], ["O", 0.4196, 0.4171, 0.2907], ["Hf", 0.5259, 0.5894, 0.0946]]}, "run_times": ["r²SCAN and HSE06 on the channel's crystal in our DFT code (8 atoms): 64 s on 16 vCPUs (AMD EPYC).", "melt, quench and vibrations of the glass with PET-MAD, 6 runs (110 atoms): 1,183 to 3,055 s each on 4 vCPUs (AMD EPYC, Intel Xeon).", "r²SCAN relaxation of the glass in our DFT code, 6 runs (110 atoms): 103 to 421 s each on 16 vCPUs (AMD EPYC, Intel Xeon).", "levels of the glass in our DFT code, once with HSE06 and twice with dielectric-dependent PBE0, 6 runs (110 atoms): 289 to 497 s each on 16 vCPUs (AMD EPYC).", "melt and quench of the insulator on the channel with PET-MAD, 10 runs (265 atoms): 516 to 1,347 s each on 16 vCPUs (AMD EPYC, Intel Xeon).", "r²SCAN relaxation of the stack in our DFT code, 10 runs (265 atoms): 370 to 1,816 s each on 16 vCPUs (AMD EPYC, Intel Xeon)."]}